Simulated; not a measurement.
{"formula": "Rb2TlAlF6", "space_group": "Fm-3m", "property": "orbital make-up of the electronic states", "method": {"name": "r²SCAN, with Löwdin's projections of the states", "program": "our DFT code", "known_error": "In our tests on 61 crystals, our DFT code and VASP agreed within 0.05 eV on a centre and 1 point on a share nine times in ten, but another choice of orbitals often changes a share by 10 to 60% of itself, and typically moves a centre by 0.1 eV, or by 0.3 for an early metal's d and 0.7 for a metal's p."}, "notes": ["Our DFT code projects the states on free atoms' orbitals, made orthogonal by Löwdin's method, and our own script averages over energy, so counts and shares are approximate.", "A shell's centre is the mean energy of the middle 80% of its filled states, over all its element's atoms, and its marks are the means around their 10% and 90% points. Its count includes its share of the bonds, so a formally empty shell has one too.", "What a shell has below the lowest energy that is counted, as in the 2s bands of N, O and F, is left out, so its count can be short.", "Energies are from the valence-band top, and states are counted down to −12 eV, or −17 for Rb 4p and Tl 6s. A shell may have gaps between its marks, so its centre is a mean and needn't be a level. Weight in a distant band can pull a mark far out, and the centre too.", "The shares of the highest filled and the lowest empty state are means over any states that are degenerate with them. Those within 0.3 eV can differ, since a flatter band nearby can outweigh that state.", "The rest of the states lies in shells that aren't named, such as most elements' outer s, or in no orbital, as between the atoms. Most metals' empty p shells aren't projected on, so their neighbours' counts and shares take in part of that weight.", "These states are calculated without spin–orbit coupling, which would split Rb 4p and Tl 6p.", "The remaining notes are on the crystal's structure and ground state.", "Without spin–orbit coupling, the gap in r²SCAN of a halide of Tl or Pb is typically about 10% too narrow.", "With spin–orbit coupling a gap in r²SCAN is usually too narrow, so it needn't be nearer the real one than the gap without."], "structure": {"cell": {"a": 8.879}, "sites": [["Rb", "8c", 0.25, 0.25, 0.25], ["Tl", "4a", 0, 0, 0], ["Al", "4b", 0.5, 0.5, 0.5], ["F", "24e", 0.2957, 0, 0]], "relaxed_in": "r²SCAN", "starting_structure": "a calculated one from the Materials Project"}, "values": {"filled_shells": {"Rb 4p": {"electrons_per_atom": 6.0, "centre_eV": -8.84, "lower_mark_eV": -9.0, "upper_mark_eV": -8.6}, "Tl 6s": {"electrons_per_atom": 1.8, "centre_eV": -1.65, "lower_mark_eV": -5.2, "upper_mark_eV": 0.0}, "Tl 6p": {"electrons_per_atom": 0.5, "centre_eV": -3.89, "lower_mark_eV": -8.1, "upper_mark_eV": -2.3}, "Al 3p": {"electrons_per_atom": 0.5, "centre_eV": -3.96, "lower_mark_eV": -6.1, "upper_mark_eV": -2.2}, "F 2p": {"electrons_per_atom": 5.7, "centre_eV": -2.75, "lower_mark_eV": -4.5, "upper_mark_eV": -1.6}}, "shares_within_0.3_eV_of_the_valence_band_top_percent": {"Tl 6s": 56, "F 2p": 38, "Al 3p": 1, "the rest": 4}, "shares_within_0.3_eV_of_the_conduction_band_bottom_percent": {"Tl 6p": 64, "F 2p": 5, "Tl 6s": 1, "Al 3p": 1, "the rest": 29}, "shares_of_the_highest_filled_state_percent": {"Tl 6s": 58, "F 2p": 39, "Al 3p": 1, "the rest": 2}, "shares_of_the_lowest_empty_state_percent": {"Tl 6p": 66, "F 2p": 3, "the rest": 31}}, "ground_state": {"method": "r²SCAN", "program": "our DFT code", "energy_above_hull_meV_per_atom": 14, "magnetic_order": "none"}, "notes_on_the_results": {"notes": ["The highest energy at which Rb 4p holds most of the states is −8.67 eV, with no empty range between that and the next filled states."]}, "run_times": {"this_property": ["Our DFT code, r²SCAN single point with density of states (10 atoms, 5×5×5 k-mesh, 11×11×11 k-mesh for the density of states): 6 s on 16 vCPUs (Intel Xeon)."]}}